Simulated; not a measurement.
{"material": "amorphous As₂₀Si₉Te₄₁Se₃₀", "family": "infrared chalcogenide glasses", "design": {"base": "Te", "second": "Se", "second_percent": 30, "third": "Si", "third_percent": 9, "fourth": "As", "fourth_percent": 20}, "nominal_atomic_percent": {"As": 20.0, "Se": 30.0, "Si": 9.0, "Te": 41.0}, "method": "One cell of this glass, which learned potentials quenched from the melt and DFT then relaxed. One cell's values scatter about the glass's. The melts were cooled under a load, which was chosen to bring six trial glasses near their measured densities. So fast a quench leaves more disorder than a real glass has, and the composition may really crystallise or unmix. The cells were relaxed in r²SCAN+rVV10 at one k-point, without spin, first by VASP and then more tightly by our DFT code, which moved this cell's atoms by up to 1.44 Å. The density, the neighbours, the spectrum and HSE06's levels are our DFT code's, of the cells as it left them. The moduli, the formation energy and any dielectric constant are VASP's, of the cells as VASP had left them. A cell counts as relaxed if no force is over 0.15 eV/Å. A learned potential proposes how the ions follow a strain or a field, and directions in which it slides are pinned. That can leave one cell's modulus a fifth too high. The moduli are Voigt's averages, an upper bound. Neighbours are counted within 0.4 Å of the sum of their covalent radii but not across four-membered rings, and their means are over the atoms. The mean bond length averages each kind of bond's median. The formation energy is from the elements' crystals and molecules, whose runs had their own cutoff and k-meshes, with no correction. The electrons' responses are plain r²SCAN's. The spectrum is our DFT code's, of independent electrons on a 2×2×2 mesh, with the empty bands raised by HSE06's shift. Tauc's line is fitted where α is 100,000 to 400,000 per cm. The index is at 1550 nm, from that spectrum alone. The index leaves out the defects' absorption, below the Tauc gap or under 0.25 eV in r²SCAN. From that cut up to the foot of the range of Tauc's fit, or to 0.2 eV above the cut if that is higher, ε₂ is capped by a curve of Tauc's form, (1 − cut/E)², which is scaled to meet the spectrum there, so that ε₂ falls to zero with no step. That shape is a choice. The cut, and the share of ε₂ that the cap keeps, are the whole glass's. A nearly gapless cell's index can be a fifth from the others'. In plain r²SCAN this cell's gap is 0.78 eV at Γ, but 0.69 eV on the spectrum's mesh, so a gap at Γ overstates its band gap.", "check_against_measurements": {"summary": "Against measurements on chalcogenide films and glasses, this method's mean error, and its root-mean-square error in a change, were: density 3% low and 4% (32 cases, and 1 with no value); Young's modulus 14% low and 20% (32 cases); index 7% high and 11% (18 cases); dielectric constant κ 4% high and 24% (8 cases, and 2 with no value); Tauc gap 22% low and 29% (27 cases). Over amorphous materials of all sorts, they were 1% high and 2% for 50 bond lengths, and 1% high and 13% for 53 coordination numbers. Between like materials the Tauc gap did no better than predicting no change. There were too few cases to judge dielectric constant κ. No formation energy or thermal conductivity was compared. The check didn't have the cap on the spectrum, or our DFT code's relaxation, spectra and levels, so the errors with those are untested.", "properties": {"density": {"bar": "met", "least_change_taken_as_resolved": "10%"}, "Young's modulus": {"bar": "missed, with an error in a change of 20%, against a bar of 13% and 44% for predicting no change", "least_change_taken_as_resolved": "22%"}, "refractive index": {"bar": "missed, with an error in a change of 11%, against a bar of 3.5% and 22% for predicting no change", "least_change_taken_as_resolved": "13%"}, "mean bond length": {"bar": "missed, with an error in a change of 2.7% among films, against a bar of 2% and 22% for predicting no change", "least_change_taken_as_resolved": "4%"}, "mean coordination number": {"bar": "missed, with an error in a change of 13% (15% among films), against a bar of 10% and 69% for predicting no change", "least_change_taken_as_resolved": "17%"}}, "failed": {"Tauc gap, between like materials": "an error in a change of 29%, against a bar of 9% and 24% for predicting no change"}}, "atoms_in_the_cell": {"As": 20, "Se": 30, "Si": 9, "Te": 41}, "density_g_per_cm3": 4.713, "youngs_modulus_gpa": null, "mean_coordination": 2.4, "mean_bond_length_angstrom": 2.521, "formation_energy_ev_per_atom": -0.038, "refractive_index": 3.117, "tauc_gap_ev": 1.156, "bulk_modulus_gpa": null, "shear_modulus_gpa": null, "hse06_gap_between_levels_at_gamma_ev": 1.169, "failures": ["It gave no response to a field. As VASP had left it, its gap in r²SCAN is under 0.25 eV, which is too narrow for a finite field."], "structure_from_the_learned_potential": {"cubic_cell_side_angstrom": 14.696, "positions_angstrom": {"As": [[14.235, 7.642, 14.367], [12.398, 10.764, 10.622], [8.993, 4.184, 13.891], [5.246, 2.448, 0.937], [4.645, 8.435, 4.42], [13.754, 11.942, 7.18], [7.014, 1.006, 0.039], [4.921, 7.993, 8.779], [5.021, 6.585, 2.842], [13.739, 2.825, 5.398], [4.102, 2.505, 13.447], [7.222, 9.56, 6.786], [9.964, 9.284, 12.909], [12.691, 2.391, 7.641], [12.551, 8.417, 9.829], [4.399, 11.308, 2.173], [3.579, 7.378, 0.935], [7.949, 4.425, 1.428], [0.326, 0.712, 5.899], [1.508, 11.791, 4.106]], "Se": [[12.165, 10.207, 12.96], [13.462, 2.137, 11.689], [2.757, 12.239, 0.569], [6.304, 14.237, 6.56], [10.709, 0.559, 13.191], [0.671, 5.779, 0.721], [0.831, 11.318, 10.524], [6.583, 7.558, 5.644], [1.311, 9.17, 13.66], [8.746, 14.292, 4.087], [14.287, 13.957, 13.675], [6.931, 7.877, 2.009], [1.836, 2.6, 14.292], [9.692, 12.613, 7.224], [13.813, 11.111, 1.35], [7.389, 2.578, 12.934], [5.026, 10.17, 7.706], [0.188, 0.027, 2.565], [7.185, 7.922, 9.618], [13.009, 2.58, 0.649], [6.143, 12.964, 1.775], [11.596, 13.92, 1.666], [13.065, 13.992, 6.089], [7.92, 14.593, 10.118], [11.586, 14.442, 9.574], [7.269, 10.976, 4.783], [4.183, 5.582, 14.098], [11.845, 1.913, 4.173], [9.347, 1.721, 7.194], [3.799, 12.499, 4.237]], "Si": [[1.292, 10.519, 0.828], [13.743, 13.348, 1.104], [7.829, 1.022, 5.631], [2.019, 4.819, 13.844], [12.902, 1.08, 13.615], [9.558, 14.52, 8.502], [11.342, 1.418, 11.166], [12.83, 1.035, 2.344], [7.989, 12.902, 5.719]], "Te": [[0.232, 8.519, 8.784], [10.924, 10.593, 4.349], [6.205, 4.007, 9.007], [10.236, 6.939, 11.684], [13.674, 6.752, 3.702], [5.575, 8.953, 0.095], [9.838, 10.544, 10.037], [6.531, 10.921, 11.727], [6.828, 3.095, 4.656], [1.49, 5.457, 11.468], [11.267, 6.124, 0.403], [0.631, 13.84, 9.729], [7.795, 6.175, 12.684], [8.357, 12.719, 12.916], [4.04, 0.719, 2.465], [3.764, 8.569, 11.12], [2.717, 7.478, 5.986], [2.815, 2.545, 4.121], [12.23, 6.526, 6.096], [10.237, 4.96, 2.684], [6.512, 12.555, 9.39], [8.768, 1.974, 1.766], [9.89, 3.279, 10.418], [13.492, 10.238, 5.176], [10.333, 7.854, 4.112], [10.813, 8.985, 7.907], [10.416, 8.7, 0.847], [12.102, 4.598, 9.057], [8.126, 11.629, 0.721], [8.067, 5.87, 8.356], [4.396, 0.071, 12.439], [4.108, 1.4, 10.012], [14.634, 5.947, 7.771], [1.621, 11.513, 6.704], [13.653, 6.262, 12.164], [1.524, 5.675, 4.28], [0.52, 2.017, 8.245], [4.749, 3.325, 6.474], [3.363, 11.263, 11.273], [3.038, 14.085, 8.417], [1.852, 9.31, 2.968]]}}, "structure_relaxed_by_dft": {"cubic_cell_side_angstrom": 14.88, "positions_angstrom": {"As": [[14.574, 8.041, 14.46], [12.674, 10.53, 10.463], [9.334, 4.182, 14.163], [5.274, 2.667, 0.779], [4.886, 8.08, 4.424], [13.733, 12.009, 7.265], [7.038, 1.149, 14.784], [5.1, 7.96, 8.841], [5.455, 6.401, 2.689], [13.875, 2.634, 5.381], [4.065, 2.775, 13.485], [7.134, 9.661, 6.832], [10.823, 9.141, 13.241], [12.707, 2.185, 7.541], [12.684, 8.18, 9.535], [4.391, 11.867, 2.53], [3.607, 7.336, 1.247], [7.911, 4.392, 1.277], [0.142, 0.469, 5.866], [1.326, 12.116, 4.314]], "Se": [[12.912, 10.301, 12.877], [13.737, 1.722, 11.56], [2.797, 12.589, 0.786], [6.172, 14.532, 6.537], [10.905, 0.39, 13.176], [0.262, 5.918, 0.564], [1.208, 11.315, 10.38], [6.751, 7.479, 5.827], [1.727, 9.39, 14.301], [8.925, 14.362, 4.366], [14.511, 14.046, 13.844], [7.133, 7.836, 1.691], [1.82, 2.73, 14.4], [9.162, 12.507, 7.624], [14.071, 11.313, 1.439], [7.638, 2.793, 13.075], [4.863, 10.033, 7.638], [0.083, 0.127, 2.533], [7.336, 8.252, 9.753], [13.127, 2.558, 0.349], [6.146, 13.489, 2.075], [11.734, 14.117, 1.54], [13.025, 14.023, 6.116], [7.984, 14.735, 10.551], [11.542, 14.391, 9.541], [6.97, 11.169, 4.871], [3.808, 5.944, 14.124], [11.97, 2.214, 3.856], [9.282, 1.571, 7.462], [3.55, 13.098, 4.445]], "Si": [[1.426, 10.817, 1.174], [13.91, 13.54, 1.101], [7.88, 0.975, 5.764], [1.737, 4.972, 13.976], [13.087, 0.938, 13.6], [9.38, 14.519, 8.734], [11.543, 1.184, 11.122], [12.928, 1.128, 2.139], [7.795, 13.056, 5.861]], "Te": [[0.091, 8.258, 8.129], [11.164, 11.35, 4.194], [6.914, 4.24, 9.08], [11.358, 6.71, 12.373], [13.543, 6.334, 4.275], [5.302, 9.167, 0.41], [10.065, 10.437, 10.377], [6.944, 10.956, 12.244], [7.11, 3.086, 4.662], [0.742, 5.067, 11.678], [11.51, 6.441, 1.482], [0.884, 13.829, 10.098], [8.662, 6.329, 12.832], [8.702, 12.422, 13.798], [3.833, 0.981, 2.148], [3.865, 8.467, 11.136], [2.921, 6.658, 5.494], [3.05, 2.429, 4.384], [11.244, 7.113, 5.721], [9.451, 5.533, 3.054], [6.18, 12.916, 10.359], [8.739, 1.956, 1.802], [10.288, 3.26, 10.546], [13.477, 10.386, 5.187], [9.688, 8.917, 4.411], [10.87, 9.285, 7.915], [10.955, 9.104, 1.046], [12.167, 4.479, 8.766], [7.971, 11.701, 1.433], [8.657, 6.327, 8.642], [4.539, 0.353, 12.58], [4.126, 1.539, 10.103], [14.589, 5.841, 6.869], [1.453, 11.791, 6.882], [0.005, 7.699, 11.848], [2.149, 4.938, 3.504], [0.373, 1.891, 8.121], [5.46, 3.925, 6.776], [3.592, 11.133, 11.486], [3.154, 14.347, 8.56], [1.96, 9.685, 3.339]]}}, "structure_as_vasp_had_left_it": {"cubic_cell_side_angstrom": 14.841, "positions_angstrom": {"As": [[14.596, 7.854, 14.622], [12.737, 10.676, 10.422], [9.201, 4.231, 13.908], [5.428, 2.727, 0.944], [4.727, 8.151, 4.606], [13.608, 12.011, 7.17], [7.082, 1.101, 0.098], [5.028, 7.996, 8.883], [5.328, 6.409, 2.928], [13.803, 2.717, 5.472], [4.211, 2.681, 13.599], [7.116, 9.714, 6.899], [10.236, 9.381, 12.869], [12.668, 2.241, 7.682], [12.803, 8.357, 9.541], [4.347, 11.739, 2.543], [3.564, 7.256, 1.309], [8.327, 4.452, 1.383], [0.19, 0.599, 6.017], [1.332, 12.132, 4.251]], "Se": [[12.53, 10.093, 12.806], [13.533, 1.921, 11.688], [2.793, 12.511, 0.781], [6.178, 14.577, 6.363], [10.828, 0.33, 13.27], [0.388, 5.67, 0.557], [1.214, 11.288, 10.385], [6.668, 7.541, 5.926], [1.776, 9.221, 14.226], [8.964, 14.257, 4.229], [14.45, 14.007, 13.807], [7.0, 7.895, 2.001], [1.934, 2.632, 14.418], [9.181, 12.564, 7.513], [14.046, 11.187, 1.318], [7.536, 2.614, 13.098], [4.861, 10.119, 7.75], [0.139, 0.035, 2.556], [7.31, 8.227, 9.735], [13.059, 2.486, 0.513], [6.139, 13.332, 2.069], [11.736, 13.951, 1.644], [13.018, 14.133, 6.162], [7.92, 14.766, 10.444], [11.497, 14.404, 9.589], [6.988, 11.096, 4.864], [3.99, 5.815, 14.221], [11.925, 1.967, 4.06], [9.305, 1.607, 7.336], [3.564, 13.058, 4.441]], "Si": [[1.448, 10.707, 1.097], [13.904, 13.436, 1.105], [7.961, 0.973, 5.602], [1.915, 4.861, 13.929], [13.003, 0.933, 13.667], [9.374, 14.553, 8.668], [11.387, 1.205, 11.224], [12.909, 1.002, 2.265], [7.769, 13.043, 5.755]], "Te": [[0.221, 8.29, 8.22], [10.724, 10.76, 4.395], [6.699, 4.225, 8.882], [10.373, 6.955, 11.698], [13.783, 7.194, 3.668], [5.258, 9.11, 0.491], [10.175, 10.577, 9.951], [6.852, 10.909, 12.084], [7.379, 3.094, 4.402], [1.231, 5.232, 11.528], [11.43, 6.485, 0.13], [0.81, 13.802, 10.118], [7.944, 6.223, 12.735], [8.559, 12.462, 13.64], [4.078, 1.178, 2.585], [3.75, 8.478, 11.178], [2.852, 6.84, 6.018], [3.185, 2.94, 4.44], [12.151, 6.544, 5.843], [10.664, 5.165, 2.41], [6.151, 12.905, 10.212], [9.02, 1.942, 1.743], [9.94, 3.099, 10.529], [13.395, 10.518, 5.009], [10.27, 8.001, 3.927], [10.998, 8.971, 7.713], [10.652, 9.088, 0.72], [12.086, 4.451, 9.083], [7.915, 11.599, 1.299], [8.521, 6.226, 8.576], [4.647, 0.242, 12.665], [4.048, 1.554, 10.273], [14.501, 5.689, 7.505], [1.36, 11.743, 6.83], [14.248, 7.282, 12.093], [1.332, 5.715, 4.006], [0.364, 1.965, 8.3], [5.494, 3.999, 6.285], [3.597, 11.175, 11.504], [3.096, 14.401, 8.637], [1.98, 9.67, 3.326]]}}, "notes_on_the_results": {"why_null": "Values of youngs_modulus_gpa, bulk_modulus_gpa and shear_modulus_gpa that aren't known to be sound are left out."}, "run_times": ["melt and quench on a learned NEP in LAMMPS, and an anneal on PET-MAD-S 1.6, 6 runs (100 atoms): 1,226 to 1,433 s each on 4 vCPUs (AMD EPYC).", "r²SCAN+rVV10 relaxation in our DFT code, 6 runs (100 atoms): 102 to 578 s each on 8 vCPUs (AMD EPYC, Intel Xeon).", "r²SCAN optical spectrum and HSE06 levels in our DFT code, 6 runs (100 atoms): 125 to 203 s each on 16 vCPUs (AMD EPYC, Intel Xeon)."]}